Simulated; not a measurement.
{"formula": "CrC6O6", "space_group": "Pnma", "property": "relaxed structure and ground state", "method": {"name": "BLYP", "program": "dft", "in_general": "The crystal is relaxed with density functional theory in a plane-wave PAW code, using BLYP, a GGA functional, with spin. DFT starts from a learned potential's guess (PET-MAD or PET-OMat) where that lies near the starting structure, and from the starting structure too where the guess goes far. A few collinear magnetic orders are tried wherever a moment survives, and the relaxation keeps the starting symmetry unless such an order lowers it. All this is at 0 K, for perfectly ordered crystals, without zero-point energy, spin–orbit coupling, a Hubbard U or long-range dispersion forces."}, "caution": "Some of these results are doubtful; see the notes after them.", "values": {"volume_Å3_per_atom": 52.55, "density_g_per_cm3": 0.53, "formation_energy_eV_per_atom": -0.881, "band_gap_eV": 3.76, "least_direct_gap_eV": 3.76, "magnetic_order": "none"}, "structure": {"cell": {"a": 18.226, "b": 15.785, "c": 9.499}, "sites": [["Cr", "4c", 0.1324, 0.25, 0.0334], ["C", "4c", 0.0758, 0.25, 0.8616], ["C", "4c", 0.189, 0.25, 0.2051], ["C", "8d", 0.0691, 0.1636, 0.1102], ["C", "8d", 0.1956, 0.1635, 0.9566], ["O", "4c", 0.2228, 0.25, 0.3074], ["O", "4c", 0.5421, 0.25, 0.7408], ["O", "8d", -0.0313, 0.6121, 0.8439], ["O", "8d", 0.2667, 0.6119, 0.4107]], "relaxed_in": "BLYP", "starting_structure": "a calculated one from the Materials Project", "before_relaxation": {"space_group": "Pnma", "cell": {"a": 11.506, "b": 10.864, "c": 6.204}, "sites": [["Cr", "4c", 0.1278, 0.25, 0.0609], ["C", "4c", 0.0393, 0.25, 0.804], ["C", "4c", 0.2177, 0.25, 0.3158], ["C", "8d", 0.0295, 0.1273, 0.1773], ["C", "8d", 0.224, 0.1256, 0.9426], ["O", "4c", 0.2726, 0.25, 0.4712], ["O", "4c", 0.4864, 0.25, 0.8535], ["O", "8d", 0.0311, 0.5528, 0.7538], ["O", "8d", 0.2192, 0.5491, 0.3697]]}}, "notes_on_the_results": {"notes": ["Relaxed CrC₆O₆: space group Pnma, 52 atoms in the primitive cell, 52.55 Å³ per atom, 0.53 g/cm³", "Neighbours: Cr has 6 C at 1.93 Å [CrC₆ octahedron]. C1, C2, C3 and C4 have 1 O at 1.15 Å and 1 Cr at 1.93 Å (O–C–Cr 180°). O1, O2, O3 and O4 have 1 C at 1.15 Å.", "The strongest bonds, judged by their lengths, form separate CrC₆O₆ groups, and the shortest contact between those is O–O at 4.76 Å.", "DFT ends in this structure from the starting structure.", "Formation energy: −0.881 eV per atom, from antiferromagnetic bcc Cr (space group Im-3m), graphite (space group P6_3/mmc) and O₂ molecules.", "Magnetism: no moments. No lower state came from starting with parallel or opposed spins.", "Band gap (BLYP): 3.76 eV, direct, at Γ. The valence bands are as high at the zone-boundary point k = (0.5, 0, 0.5), to within 0.01 eV. Here k is in the reciprocal axes of the conventional cell."], "on_the_method": {"caveats": ["Its layers, chains or molecules are all but unbound in this functional, so its volume probably depends on where the relaxation stopped."]}}, "run_times": {"this_calculation": ["The learned potential PET-OMat, first guess at the structure, which DFT may not use (52 atoms): 15 s on 4 vCPUs (AMD EPYC).", "BLYP single point, 8 runs (spin-polarised): from 9 s (52 atoms, 24 k-points, light settings) to 49 s (52 atoms, 32 k-points, light settings) on 16 vCPUs, summing to 3.3 min.", "BLYP single point (52 atoms, 4 k-points, light settings): 24 s on 4 vCPUs (Intel Xeon).", "BLYP relaxation, 7 runs (52 atoms): from 7 s (4 k-points, 2 steps) to 7.1 min (12 k-points, 22 steps) on 16 vCPUs, summing to 13 min.", "BLYP single point with band energies, 2 runs (52 atoms, 4 k-points): 32 s (bands at 19 k-points) and 41 s (bands at 15 k-points) on 16 vCPUs.", "Together these used 4.7 vCPU-hours."]}}